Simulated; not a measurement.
{"formula": "MoPd9Au2", "space_group": "P4/mmm", "property": "magnetic ground state among collinear orders", "method": {"name": "r²SCAN", "program": "dft", "known_error": "On metals with no moment on V to Ni or in an f shell in our tests, it told rightly whether a magnet has a net moment or is an antiferromagnet in 4 of 7, gave moments to 7 of 18 that have no magnetic order, and made weak magnets' moments several times too large. Its competing phases and elements may have used any of our builds. Put on one zero, their energies agreed within 0.13 meV per atom in nine of ten, but about one magnetic run in fifty ended in another state."}, "notes": ["The moments are spins alone, and a site's is that within a sphere whose radius is about 0.4 of its atom's shortest bond.", "The values with spin–orbit coupling rest on a further run, with no atom moved and the spins started along c. All the others leave it out."], "caution": "Some of these results are doubtful; see the notes after them.", "values": {"magnetic_order": "antiferromagnetic", "kind_of_order_is_decided_in_this_method": false, "net_moment_μB_per_formula_unit": 0.0, "site_moments_μB": {"Mo": [0.39, -0.39]}, "with_spin_orbit": {"sizes_of_spin_moments_μB": {"Mo": 0.45}}, "without_it_on_the_same_k_points": {"sizes_of_spin_moments_μB": {"Mo": 0.48}}, "list_of_orders": [{"order": "no moments", "energy_meV_per_magnetic_atom": -0.1}, {"order": "parallel spins", "energy_meV_per_magnetic_atom": 0}, {"order": "spins opposed in all of the Mo–Mo pairs at 3.93 Å and none at 11.88 Å", "energy_meV_per_magnetic_atom": 0.1}, {"order": "the ground state's order (spins opposed in all of the Mo–Mo pairs at 3.93 Å and all at 11.88 Å)", "energy_meV_per_magnetic_atom": 1.5}]}, "structure": {"cell": {"a": 3.931, "c": 11.906}, "sites": [["Mo", "1a", 0, 0, 0], ["Pd", "1c", 0.5, 0.5, 0], ["Pd", "2e", 0, 0.5, 0.5], ["Pd", "2h", 0.5, 0.5, 0.3274], ["Pd", "4i", 0, 0.5, 0.1568], ["Au", "2g", 0, 0, 0.332]], "relaxed_in": "r²SCAN", "starting_structure": "a calculated one from the Alexandria database"}, "ground_state": {"method": "r²SCAN", "program": "dft", "energy_above_hull_meV_per_atom": 25}, "notes_on_the_results": {"notes": ["By their coarse meshes of k-points, the list's energies can be several meV off.", "The magnetic order is undecided, since the lowest states are too close to rank with confidence. One of them has a net moment of 0.4 μB per formula unit, and the values are for another. Spins are opposed in all of the Mo–Mo pairs at 3.93 Å and in none at 5.56 Å. The spins form alternating (111) layers, 2.7 Å apart. DFT often gives a metal weak moments that the real one lacks, so this one's may not be real.", "This is the lowest state found from seven collinear starts. The list's distances and energies, per Mo, are from rougher runs with fewer k-points, on the structure relaxed from parallel spins. With the two compared states relaxed and with the full k-points, this state lies 2.1 meV per Mo below parallel spins. The list leaves out further states, from +1.8 up."]}}